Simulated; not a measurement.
{"material": "In(101) on Sn-ended Ti₂SnC(0001) (211 MAX structure)", "family": "metal films on conducting carbides and nitrides", "design": {"metal": "In(101)", "substrate": "Ti2SnC(0001):Sn"}, "interface": "In(101) on Sn-ended Ti₂SnC(0001) (211 MAX structure)", "metal_structure": "body-centred tetragonal", "model": "A clean film on a clean face, at 0 K. It is strained to a common cell with at least six of its atoms to a layer, and never to a smaller one or a multiple of that, even where the two lattices match, so it usually meets the face at many different sites. The work of adhesion is the work to part them, or twice the metal's surface energy if that is less. The contact angle follows from it by the Young–Dupré equation.", "method": "r²SCAN+rVV10 with PAW at 450 eV, in the DFT code. The learned potential PET-MAD searched for the face's reconstruction and the film's placing, and DFT relaxed the lowest that it found, with the ceramic's lower half held and the film's outer layers rigid. There is no dipole correction. Each material's crystal and surface energy, and an insulator's band edges, were calculated once beforehand, and aren't among this design's timed runs.", "check_against_measurements": {"summary": "The work of adhesion was compared with published wetting, mostly read at second hand (Samsonov 1980, Xiao 1996, Nicholas 1998, Frage 2002, and others). Nearly all is of liquid drops, whose works were divided by 0.78, the median ratio of the liquids' measured tensions to the calculated surface energies. Only six pairs on these crystals were scored, too few for a verdict. Changes between Ag, Cu, Co and Ni on TiN were 0.89 J/m² off, against 1.68 for predicting none. The one change of substrate was 2.7 J/m² off, against a single doubtful angle for Co on ZrN, so the least change is supported only for a change of metal. On TiN and TiC, Ag, Cu, Co and Sn came out 0.5 to 1.2 J/m² too high. Pairs that reacted in the laboratory or were disputed were left out, though some are allowed here, such as Co on TiC. The angle was not scored, and the height is unchecked. Those six are all on the rock salt structure. Two that were found later, Cu on Mo₂C and Ag on Ti₂SnC, were missed by 0.1 and 0.2 J/m². The second was calculated to wet fully, so its value is just twice silver's surface energy. The other structures are unchecked, as are films of Sb, Bi and compounds.", "properties": {"work of adhesion": {"bar": "missed, with an error in a change of 1.30 J/m² where at most 0.45 was allowed, on 4 independent changes where 8 were needed", "least_change_taken_as_resolved": "1.5 J/m²"}}}, "warnings": ["This face's ending names its highest atoms, or an ionic crystal's highest cation, which needn't make up its whole outer plane."], "caution": "Some of these results are doubtful; see the notes after them.", "work_of_adhesion_J_per_m2": 1.03, "work_to_part_J_per_m2": 1.43, "work_to_part_before_sides_relax_J_per_m2": 1.58, "work_to_part_by_PET_MAD_J_per_m2": 0.98, "given_back_as_sides_relax_J_per_m2": {"film": 0.08, "ceramic": 0.07}, "contact_angle_degrees": 0, "metal_surface_energy_J_per_m2": 0.52, "ceramic_surface_energy_mean_of_both_faces_J_per_m2": 2.21, "first_layer_above_highest_ceramic_atom_angstrom": 2.8, "first_layer_to_nearest_ceramic_atom": {"In–Ti": {"least_angstrom": 5.56, "mean_angstrom": 5.6, "film_atoms": 8, "film_atoms_near_the_least": 8, "near_means_within_angstrom": 0.35}, "In–C": {"least_angstrom": 6.62, "mean_angstrom": 6.66, "film_atoms": 8, "film_atoms_near_the_least": 8, "near_means_within_angstrom": 0.35}, "In–Sn": {"least_angstrom": 2.95, "mean_angstrom": 2.97, "film_atoms": 8, "film_atoms_near_the_least": 8, "near_means_within_angstrom": 0.35}}, "in_the_top_angstrom_of_a_cell_of_the_bare_face": "1 Sn", "area_angstrom2": 77.6, "film_principal_strains": [0.0553, -0.0318], "angle_as_laid_between_film_shortest_in_plane_bond_and_face_shortest_repeat_degrees": 19.1, "k_mesh": [3, 3, 1], "crystals": ["Ti₂SnC is indexed in P63/mmc, with a = 3.156 Å, c = 13.692 Å, as DFT relaxed it. It started from the Materials Project's entry mp-3871, which PET-MAD relaxed first."], "registry": "Every atom of the first layer ends atop one Sn of the ceramic, within 0.15 Å sideways.", "structure_relaxed_by_PET_MAD": {"cell_angstrom": [[-1.578, 8.2, 0.0], [-9.468, 0.0, 0.0], [0.0, 0.0, 33.68]], "elements": ["Ti", "Ti", "Ti", "Ti", "Ti", "Ti", "Ti", "Ti", "Ti", "C", "C", "C", "C", "C", "C", "C", "C", "C", "Ti", "Ti", "Ti", "Ti", "Ti", "Ti", "Ti", "Ti", "Ti", "Sn", "Sn", "Sn", "Sn", "Sn", "Sn", "Sn", "Sn", "Sn", "Ti", "Ti", "Ti", "Ti", "Ti", "Ti", "Ti", "Ti", "Ti", "C", "C", "C", "C", "C", "C", "C", "C", "C", "Ti", "Ti", "Ti", "Ti", "Ti", "Ti", "Ti", "Ti", "Ti", "Sn", "Sn", "Sn", "Sn", "Sn", "Sn", "Sn", "Sn", "Sn", "In", "In", "In", "In", "In", "In", "In", "In", "In", "In", "In", "In", "In", "In", "In", "In", "In", "In", "In", "In", "In", "In", "In", "In", "In", "In", "In", "In", "In", "In", "In", "In"], "positions_angstrom": [[-6.312, 1.822, 5.5], [-7.89, 4.556, 5.5], [-9.468, 7.289, 5.5], [-3.156, 1.822, 5.5], [-4.734, 4.556, 5.5], [-6.312, 7.289, 5.5], [-9.468, 1.822, 5.5], [-1.578, 4.556, 5.5], [-3.156, 7.289, 5.5], [-6.312, 0.0, 6.545], [-7.89, 2.733, 6.545], [-9.468, 5.467, 6.545], [-3.156, 0.0, 6.545], [-4.734, 2.733, 6.545], [-6.312, 5.467, 6.545], [-9.468, 0.0, 6.545], [-1.578, 2.733, 6.545], [-3.156, 5.467, 6.545], [-4.734, 0.912, 7.696], [-6.312, 3.645, 7.696], [-7.89, 6.378, 7.696], [-1.578, 0.912, 7.696], [-3.156, 3.645, 7.696], [-4.734, 6.378, 7.696], [-7.89, 0.912, 7.696], [-9.468, 3.645, 7.696], [-1.578, 6.378, 7.696], [-6.312, 1.822, 10.012], [-7.89, 4.556, 10.012], [-9.468, 7.289, 10.012], [-3.156, 1.822, 10.012], [-4.734, 4.556, 10.012], [-6.312, 7.289, 10.012], [-9.468, 1.822, 10.012], [-1.578, 4.556, 10.012], [-3.156, 7.289, 10.012], [-4.737, 0.911, 12.349], [-6.316, 3.644, 12.348], [-7.894, 6.379, 12.348], [-1.581, 0.912, 12.348], [-3.159, 3.644, 12.348], [-4.737, 6.378, 12.347], [-7.892, 0.912, 12.348], [-9.471, 3.645, 12.348], [-1.58, 6.378, 12.348], [-6.317, -0.001, 13.47], [-7.894, 2.733, 13.47], [-9.472, 5.466, 13.468], [-3.158, -0.002, 13.469], [-4.738, 2.732, 13.47], [-6.316, 5.466, 13.468], [-0.003, -0.001, 13.467], [-1.582, 2.734, 13.469], [-3.16, 5.466, 13.466], [-6.316, 1.821, 14.594], [-7.897, 4.557, 14.593], [-9.479, 7.283, 14.594], [-3.16, 1.82, 14.59], [-4.738, 4.556, 14.591], [-6.315, 7.288, 14.59], [-9.473, 1.82, 14.592], [-1.583, 4.563, 14.593], [-3.151, 7.284, 14.594], [-4.742, 0.9, 16.959], [-6.323, 3.653, 16.966], [-7.902, 6.375, 16.962], [-1.582, 0.911, 16.957], [-3.166, 3.649, 16.952], [-4.722, 6.382, 16.955], [-7.897, 0.903, 16.963], [-9.488, 3.648, 16.957], [-1.58, 6.38, 17.08], [-4.702, 6.342, 19.915], [-6.287, 9.124, 19.918], [-9.567, 9.078, 19.932], [-7.868, 11.797, 19.95], [-11.058, 11.953, 19.925], [-12.613, 9.039, 19.93], [-7.943, 6.414, 19.949], [-14.114, 11.89, 19.922], [-6.86, 5.691, 22.817], [-9.661, 7.716, 22.736], [-12.977, 6.724, 22.743], [-9.143, 10.844, 22.812], [-12.452, 9.802, 22.914], [-6.358, 8.775, 22.934], [-11.893, 12.889, 22.774], [-15.227, 11.843, 22.849], [-5.14, 5.378, 25.481], [-7.902, 7.428, 25.481], [-11.255, 6.403, 25.481], [-7.31, 10.503, 25.481], [-10.663, 9.478, 25.481], [-14.017, 8.453, 25.481], [-10.072, 12.553, 25.481], [-13.425, 11.528, 25.481], [-6.062, 7.12, 28.18], [-8.823, 9.17, 28.18], [-12.176, 8.145, 28.18], [-8.231, 12.244, 28.18], [-11.585, 11.22, 28.18], [-14.938, 10.194, 28.18], [-9.415, 6.095, 28.18], [-14.346, 13.269, 28.18]]}, "structure_relaxed_by_DFT": {"cell_angstrom": [[-1.578, 8.2, 0.0], [-9.468, 0.0, 0.0], [0.0, 0.0, 33.68]], "elements": ["Ti", "Ti", "Ti", "Ti", "Ti", "Ti", "Ti", "Ti", "Ti", "C", "C", "C", "C", "C", "C", "C", "C", "C", "Ti", "Ti", "Ti", "Ti", "Ti", "Ti", "Ti", "Ti", "Ti", "Sn", "Sn", "Sn", "Sn", "Sn", "Sn", "Sn", "Sn", "Sn", "Ti", "Ti", "Ti", "Ti", "Ti", "Ti", "Ti", "Ti", "Ti", "C", "C", "C", "C", "C", "C", "C", "C", "C", "Ti", "Ti", "Ti", "Ti", "Ti", "Ti", "Ti", "Ti", "Ti", "Sn", "Sn", "Sn", "Sn", "Sn", "Sn", "Sn", "Sn", "Sn", "In", "In", "In", "In", "In", "In", "In", "In", "In", "In", "In", "In", "In", "In", "In", "In", "In", "In", "In", "In", "In", "In", "In", "In", "In", "In", "In", "In", "In", "In", "In", "In"], "positions_angstrom": [[-6.312, 1.822, 5.5], [-7.89, 4.556, 5.5], [-9.468, 7.289, 5.5], [-3.156, 1.822, 5.5], [-4.734, 4.556, 5.5], [-6.312, 7.289, 5.5], [-9.468, 1.822, 5.5], [-1.578, 4.556, 5.5], [-3.156, 7.289, 5.5], [-6.312, 0.0, 6.545], [-7.89, 2.733, 6.545], [-9.468, 5.467, 6.545], [-3.156, 0.0, 6.545], [-4.734, 2.733, 6.545], [-6.312, 5.467, 6.545], [-9.468, 0.0, 6.545], [-1.578, 2.733, 6.545], [-3.156, 5.467, 6.545], [-4.734, 0.912, 7.696], [-6.312, 3.645, 7.696], [-7.89, 6.378, 7.696], [-1.578, 0.912, 7.696], [-3.156, 3.645, 7.696], [-4.734, 6.378, 7.696], [-7.89, 0.912, 7.696], [-9.468, 3.645, 7.696], [-1.578, 6.378, 7.696], [-6.312, 1.822, 10.012], [-7.89, 4.556, 10.012], [-9.468, 7.289, 10.012], [-3.156, 1.822, 10.012], [-4.734, 4.556, 10.012], [-6.312, 7.289, 10.012], [-9.468, 1.822, 10.012], [-1.578, 4.556, 10.012], [-3.156, 7.289, 10.012], [-4.738, 0.907, 12.32], [-6.317, 3.642, 12.321], [-7.895, 6.375, 12.323], [-1.58, 0.908, 12.323], [-3.159, 3.642, 12.32], [-4.737, 6.374, 12.321], [-7.894, 0.907, 12.323], [-9.472, 3.642, 12.324], [-1.581, 6.375, 12.322], [-6.319, -0.003, 13.446], [-7.894, 2.732, 13.445], [-9.471, 5.465, 13.445], [-3.156, -0.005, 13.444], [-4.738, 2.731, 13.439], [-6.316, 5.464, 13.443], [-0.003, -0.002, 13.444], [-1.58, 2.734, 13.446], [-3.16, 5.464, 13.442], [-6.314, 1.824, 14.55], [-7.895, 4.557, 14.556], [-9.481, 7.282, 14.561], [-3.159, 1.821, 14.545], [-4.737, 4.554, 14.552], [-6.314, 7.288, 14.547], [-9.471, 1.817, 14.554], [-1.583, 4.566, 14.557], [-3.148, 7.281, 14.557], [-4.73, 0.912, 16.886], [-6.322, 3.649, 16.913], [-7.894, 6.382, 16.905], [-1.578, 0.899, 16.898], [-3.161, 3.644, 16.889], [-4.73, 6.373, 16.89], [-7.888, 0.91, 16.904], [-9.486, 3.638, 16.891], [-1.576, 6.372, 17.07], [-4.681, 6.35, 19.849], [-6.3, 9.1, 19.838], [-9.591, 9.053, 19.88], [-7.879, 11.802, 19.926], [-11.088, 11.991, 19.847], [-12.618, 9.047, 19.873], [-7.936, 6.426, 19.886], [-14.13, 11.877, 19.856], [-6.78, 5.685, 22.715], [-9.59, 7.65, 22.668], [-12.925, 6.717, 22.664], [-9.168, 10.815, 22.73], [-12.43, 9.774, 22.848], [-6.34, 8.789, 22.86], [-11.872, 12.852, 22.699], [-15.194, 11.838, 22.79], [-5.151, 5.388, 25.434], [-7.912, 7.438, 25.434], [-11.266, 6.413, 25.434], [-7.321, 10.513, 25.434], [-10.674, 9.488, 25.434], [-14.027, 8.463, 25.434], [-10.082, 12.563, 25.434], [-13.436, 11.538, 25.434], [-6.072, 7.129, 28.133], [-8.834, 9.179, 28.133], [-12.187, 8.154, 28.133], [-8.242, 12.254, 28.133], [-11.595, 11.229, 28.133], [-14.949, 10.204, 28.133], [-9.426, 6.104, 28.133], [-14.357, 13.279, 28.133]]}, "work_of_adhesion_is_capped": "The calculated work to part is larger than the metal's own work of cohesion, so the work of adhesion is the latter. The work to part is the interface's, and a margin of under about 0.1 J/m² doesn't settle which would break first.", "notes_on_the_results": {"warnings": ["The first layer's atoms have moved sideways against one another by 1.2 Å in rms, so that layer has turned or rearranged under the rest of the film, and the results are for that structure. In PET-MAD this placing takes 0.98 J/m² to part, against a median of 0.97 for all 16.", "Relaxed from where they part, the two sides would give 1.48 J/m². The work to part is less, since a side lies lower when it's relaxed as it was first made."]}, "run_times": ["search of a film's placings with PET-MAD (104 atoms): 63 s on 16 vCPUs (AMD EPYC).", "r²SCAN+rVV10 relaxation of a slab, 5 runs (32 to 104 atoms): 31 to 199 s each on 16 vCPUs (AMD EPYC, Intel Xeon)."]}